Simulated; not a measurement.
{"formula": "K2Hg3Br8", "space_group": "C2/m", "property": "refractive index and optical absorption", "method": {"name": "r²SCAN+rVV10 by independent particles, moved to HSE06's gap, without excitons, local fields, phonons or spin–orbit coupling", "program": "dft", "known_error": "In our tests on 54 crystals with direct gaps over 1.2 eV, it missed the refractive index measured below the gap by 3% on average, while Abbe numbers were about a quarter too high, and absorption near the edge was often only half the measured."}, "notes": ["If p, d or f levels of Hg form a band edge, spin–orbit coupling mixes them, which can shrink the spread between polarisations.", "The onsets share the error of HSE06's gap. In our tests on 150 semiconductors to which it gave 1 to 4 eV, HSE06 missed the measured gap by 0.3 eV on average, and was up to about 1 eV too narrow in ionic ones.", "The remaining notes are on the crystal's structure and ground state.", "The gap of a halide in r²SCAN+rVV10 is typically 25 to 35% too narrow, by our tests."], "caution": "Some of these results are doubtful; see the notes after them.", "structure": {"cell": {"a": 14.731, "b": 10.55, "c": 5.966, "beta": 103.94}, "sites": [["K", "4i", 0.2743, 0, 1.0368], ["Hg", "2a", 0, 0, 0], ["Hg", "4h", 0, 0.3042, 0.5], ["Br", "4i", 0.1195, 0, 0.37], ["Br", "4i", 0.3894, 0, 0.6202], ["Br", "8j", 0.1136, 0.2334, 0.8706]], "relaxed_in": "r²SCAN+rVV10", "starting_structure": "a calculated one from the Open Quantum Materials Database"}, "values": {"refractive_index_at_long_wavelengths": 1.89, "electronic_permittivity": 3.57, "refractive_index_at_589_nm": 1.96, "refractive_index_at_589_nm_by_polarisation": {"at 32° from a": 1.84, "along b": 1.92, "at 46° from c": 2.1}, "birefringence_at_long_wavelengths": 0.235, "birefringence_at_589_nm": 0.266, "abbe_number": 17, "onset_of_direct_absorption_at_1_per_μm_eV": 3.69, "onset_above_band_gap_eV": 0.32, "onset_of_direct_absorption_at_10_per_μm_eV": 4.0, "direct_absorption_at_589_nm_per_μm": 0, "efficiency_of_an_ideal_solar_cell_0.5_μm_thick_by_direct_absorption_percent": 0.5}, "ground_state": {"method": "r²SCAN+rVV10", "program": "dft", "energy_above_hull_meV_per_atom": 39, "magnetic_order": "none"}, "notes_on_the_results": {"notes": ["Every transition is moved up by 0.77 eV, which makes the least direct gap 3.65 eV, as in HSE06. The band gap in HSE06 is 3.37 eV, and without phonons nothing is absorbed between the two.", "The transition across r²SCAN+rVV10's least direct gap, at Γ, is allowed: its Kane energy 2|p|²/m is 1.15 eV, as a mean over polarisations. Another strong transition lies only 0.09 eV higher, and isn't counted.", "Some polarisation reaches 1 per μm at 3.66 eV, and at 3.85 eV all of them do, a spread of 0.20 eV. The first polarisation lies at 33° from c and the last at 47° from a, 90° apart.", "Up to 11 eV, the mean ε₂, smoothed by 0.1 eV, has peaks of 3.3 at 4.6 eV, 4.9 at 6.4 eV and 4.1 at 8.3 eV.", "Spin–orbit coupling, which is left out, narrows the least direct gap by 0.13 eV, and may move the onsets by as much.", "The remaining notes are on the crystal's structure and ground state.", "The crystal's relaxation moved far from the starting structure."]}, "run_times": {"this_property": ["HSE06 single point with band energies (13 atoms, 30 k-points, bands at 4 k-points): 34 s on 16 vCPUs (Intel Xeon).", "r²SCAN+rVV10 single point with independent-particle optics (13 atoms, 36 k-points, 144 bands, k·p interpolation between the k-points): 2.6 min on 4 vCPUs (Intel Xeon).", "r²SCAN+rVV10 single point with independent-particle optics (13 atoms, 36 k-points, 1 k-point for the optics, 32 empty bands): 70 s on 4 vCPUs (Intel Xeon).", "Together these used 24 vCPU-minutes."]}}